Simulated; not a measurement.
{"fragment": "SiH3SiH2", "formula": "Si2H5", "covered_by": "CH2CHCH2*, 4 in the cell, or 3.4 a nm²", "face": "CoSi(100)", "about": "Part of a network of reactions for the thermal atomic layer deposition of CoSi on itself. The slab was cut from the crystal at rev-vdW-DF2's lattice (a = 4.419 Å), and is 7.5 Å thick, with its lowest 50% of atoms held and Co and Si outermost. In rev-vdW-DF2 it had the lowest surface energy, by only 1 to 3%, of 29 endings of 6 low-index faces that aren't polar, each in its smallest cell, at chemical potentials midway between those of the film's equilibria with its two neighbouring solids. In rev-vdW-DF2's tests of this slab with Cl, CO and an adatom, a finer k-mesh than the energies' moved an energy of adsorption by up to 0.008 eV (0.5%), a wider cell (where the site was the same) by 0.005 eV (0.3%), and more held layers by 0.01 eV (0.7%), where the percentages are of those energies' mean size. The clean slab has no moment in rev-vdW-DF2, but r²SCAN+rVV10 has a magnetic state that is 20 meV an atom lower, which isn't used.", "method": "Plane-wave PAW DFT in our DFT code. rev-vdW-DF2 made the structures and vibrations, from starts that learned potentials proposed, and r²SCAN+rVV10, optB88-vdW and RPBE are single points on those structures. optB88-vdW is close kin to rev-vdW-DF2, so their agreement shows little. RPBE has no dispersion, so it binds large fragments too weakly, to the slab and to each other. A star marks what is adsorbed. Energies are electronic, with no zero-point energy unless they say so. PET-MAD ran with D3 dispersion. The slab is Co48Si48, with its lowest 48 atoms held, in a cell of 1.17 nm² by 22.5 Å, with a dipole correction. Its k-mesh is 2×2 shifted for structures and 3×3 for energies, which are extrapolated from a Gaussian smearing of 0.2 eV. Each energy had a search for lower electronic states. rev-vdW-DF2's also tested for a magnet, and the other methods have spin only where it found one. In a bond or a structure the slab's atoms are marked (s) and the layer's (l), and z is from the slab's highest atom under the layer alone. Atoms count as bonded within 1.22 times the sum of their covalent radii plus 0.1 Å, and hollows of different stacking aren't told apart. Wavenumbers are with the slab held still, so by the reduced mass the stretch of a bond to one of its atoms is too low, by up to about half where that atom is much the lighter. The layer is held still too, so the stretch of a heavy atom's bond to one of its light atoms can be several times too low. The layer's copies are spectators, and whatever the equation names is added to them. Every structure has that same count, which stay whole on the slab but are arranged anew, and its energy is taken against the layer alone, as its own search arranged it, which needn't be the lowest way. What is added can squeeze the spectators into the rest of a small cell, which can cost more than on a wide face at this coverage. Only a metal atom that is added, bare or in a complex, may bond to spectators, and not if one of its ligands is their like. Any other bond to one counts as another species, and so as another step. Whether such a layer would form, or last at a process's temperature, isn't tested here.", "the_layer_alone_in_rev-vdW-DF2": {"copies_by_their_bonds": {"C to 1 Co (×2); C to 1 Si": 4}}, "known_errors": ["Against 9 binding energies of H, O and small molecules on Ru, Rh and Ir, derived from measurements, the mean absolute error was 0.33 eV (29% of the mean size) in rev-vdW-DF2, 0.49 (43%) in r²SCAN+rVV10, 0.33 (29%) in optB88-vdW and 0.29 (25%) in RPBE. In rev-vdW-DF2, all of them were too strong. RPBE's error is mostly that of NH₃ and two alkanes, which it binds too weakly or not at all. In rev-vdW-DF2, 7 differences between them of over 0.2 eV (0.61 on average) were 25% off, and 100% had the right sign. So rev-vdW-DF2 missed our pass mark (0.2 eV and 25%, with differences under 50% off and 85% right in sign). Trends between faces are barely tested. No measured case had a halogen, a precursor or a large ligand, or was on Mo or a compound.", "That check is of clean faces. Among spectators only two values were checked, water's binding among O on Ru and CO's barrier to burning among O on Rh (with 0.44 of a layer, against the measured 0.5), and the mean absolute error was 0.18 eV (20% of the mean size) in rev-vdW-DF2, 0.33 (37%) in r²SCAN+rVV10, 0.18 (21%) in optB88-vdW and 0.27 (30%) in RPBE. These are too few for a pass.", "A lower arrangement may exist. A fragment that is no step's reactant has seldom had such a start.", "Of 161 random states and tops on covered faces, a search twice as long from another seed found one lower by over 0.1 eV for 29 (18%), by 1.12 eV at most, and only a higher one for 25. It found one for 1 of the 2 that had none.", "In 14 random cases with no spin in the narrower cells, VASP's r²SCAN+rVV10 gave the saddles' heights over their two ends within 0.008 eV of this program's on average (1.0% of their mean size), and 0.04 eV at worst."], "search": "The learned potential PET-MAD relaxed 68 starts, and then 48 changes to the lowest. Some were set aside, as it bonded to a spectator (2 starts); it broke up (2 starts). Another learned potential relaxed the lowest again. DFT relaxed 4 of the proposed structures. The given state is from one that was taken from the path of a step.", "reaction": "2 SiH4(g) → SiH3SiH2* + 1.5 H2(g)", "its_energy_eV": {"covered": {"rev-vdW-DF2": -1.32, "r²SCAN+rVV10": -1.63, "optB88-vdW": -1.17, "RPBE": 0.3, "range": "1.93 eV, 175% of their mean size (0.46 eV without RPBE)", "signs": "differ, but only by RPBE's"}, "clean": {"rev-vdW-DF2": -2.43, "r²SCAN+rVV10": -2.8, "optB88-vdW": -2.12, "RPBE": -1.5}}, "rise_from_the_clean_face_eV": {"rev-vdW-DF2": 1.11, "r²SCAN+rVV10": 1.17, "optB88-vdW": 0.95, "RPBE": 1.8, "range": "0.85 eV, 68% of their mean size (0.22 eV without RPBE)", "signs": "agree"}, "in_rev-vdW-DF2": {"bonded": "Si to 1 Co and 1 Si (×2); H to 1 Co", "bonded_on_the_clean_face": "Si to 2 Co and 3 Si; H to 1 Co (×2); Si to 1 Co and 1 Si", "bonds_to_the_slab_Å": {"Si1–Co(s)": [2.25], "Si1–Si(s)": [2.63], "Si4–Co(s)": [2.35], "Si4–Si(s)": [2.56], "H6–Co(s)": [1.51]}, "own_bonds_Å": {"Si1–H2": 1.51, "Si1–H3": 1.5, "Si1–Si4": 2.49, "Si4–H5": 1.5, "Si4–H6": 1.76, "Si4–H7": 1.5}, "bader_charge_e": -0.03, "bader_charges_e": {"Si1": 1.39, "H2": -0.63, "H3": -0.65, "Si4": 1.5, "H5": -0.65, "H6": -0.38, "H7": -0.62}, "work_function_eV": {"the_layer_alone": 4.07, "with_it": 4.42}, "wavenumbers_cm-1": "127 155 178 222 291 333 396 432 453 561 584 650 719 899 938 1007 1869 2057 2078 2113 2125", "to_the_nearest_spectators_Å": ["H7–H(l) 1.83", "H2–H(l) 1.90", "H6–H(l) 2.12"], "structure_Å": "Si1 0.00 0.00 1.85; H2 1.01 0.68 2.75; H3 -0.59 -1.04 2.75; Si4 -1.68 1.83 1.93; H5 -2.77 1.53 2.91; H6 -2.44 3.25 1.21; H7 -0.74 2.75 2.67; Si(s) -1.47 0.53 -0.25; Co(s) 0.62 -0.41 -0.27; Co(s) -2.36 2.63 -0.17; H(l) -0.31 4.38 1.96; H(l) 2.25 1.85 1.91; H(l) -4.06 3.86 2.42"}, "run_times": ["a search for a fragment's layers with the learned potential PET-MAD (176 atoms): 5,891 s on 16 vCPUs (AMD EPYC).", "anneals by molecular dynamics, and relaxations with a learned potential, and not DFT (128 atoms): 136 s on one shared H100.", "relaxations with a learned potential, and not DFT, 2 runs (128 to 135 atoms): 2 s each on one shared H100.", "rev-vdW-DF2 relaxation of a slab in our DFT code, 9 runs (128 to 135 atoms): 101 to 534 s each on 16 vCPUs (AMD EPYC, Intel Xeon).", "rev-vdW-DF2 single point on a slab in our DFT code, with a search for lower electronic states, 4 runs (128 to 135 atoms): 35 to 891 s each on 16 vCPUs (AMD EPYC).", "a search for a fragment's poses with the learned potential PET-MAD (103 atoms): 311 s on 16 vCPUs (AMD EPYC).", "a search for a fragment's poses among spectators with the learned potential PET-MAD (135 atoms): 792 s on 16 vCPUs (Intel Xeon).", "r²SCAN+rVV10 single point on a slab in our DFT code, with a search for lower electronic states, 2 runs (128 to 135 atoms): 182 to 389 s each on 16 vCPUs (AMD EPYC, Intel Xeon).", "optB88-vdW single point on a slab in our DFT code, with a search for lower electronic states, 2 runs (128 to 135 atoms): 60 to 116 s each on 16 vCPUs (AMD EPYC, Intel Xeon).", "RPBE single point on a slab in our DFT code, with a search for lower electronic states, 2 runs (128 to 135 atoms): 41 to 98 s each on 16 vCPUs (AMD EPYC, Intel Xeon).", "rev-vdW-DF2 force constants of an adsorbate by finite differences in our DFT code, 2 runs (135 atoms): 380 to 625 s each on 16 vCPUs (Intel Xeon)."]}